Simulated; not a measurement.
{"formula": "BeZnSi2As4", "space_group": "I-4", "property": "surface energy and band edges", "of": {"face": "(0 0 1)", "terminations": ["2 As, with BeSi at 1.30 Å beneath it as cut", "ZnSi, with 2 As at 1.41 Å beneath it as cut"]}, "method": {"name": "r²SCAN on a slab", "program": "dft"}, "notes": ["The cut breaks 6.7 Si–As (2.36 Å) and 6.7 Zn–As (2.42 Å) bonds per nm², for the two new faces together.", "The slab's two sides differ, so its energy and stress are their means, and any pair of numbers is in the order of the terminations.", "The slab is bare and stoichiometric. A learned potential (PET-OMat) chose its cut.", "The remaining notes are on the crystal's structure and ground state.", "The gap in r²SCAN is typically 20 to 30% too narrow, by our tests."], "caution": "Some of these results are doubtful; see the notes after them.", "values": {"mean_surface_energy_J_per_m2": null, "ionisation_energy_eV": null, "electron_affinity_eV": null}, "structure": {"cell": {"a": 5.464, "c": 10.814}, "sites": [["Be", "2a", 0, 0, 0], ["Zn", "2c", 0, 0.5, 0.25], ["Si", "2b", 0, 0, 0.5], ["Si", "2d", 0, 0.5, 0.75], ["As", "8g", 0.2374, 0.248, 0.8802]], "relaxed_in": "r²SCAN", "starting_structure": "a calculated one from the Open Quantum Materials Database", "slab": {"atoms": 64, "thickness_A": 21.6, "surface_cell": {"a": 7.73, "b": 7.73, "gamma": 90.0}}}, "ground_state": {"method": "r²SCAN", "program": "dft", "energy_above_hull_meV_per_atom": 10, "magnetic_order": "none"}, "notes_on_the_results": {"notes": ["As cut, the slab has an electric field inside, from a polar cut or from charge that passes between its sides, and it wasn't relaxed. Another termination of this face needn't have one. Such a field tilts a slab's levels, and makes its energy depend on its thickness. So its figures are unreliable, and none is given as a value."], "on_the_method": {"known_error": "None applies, since it gives no value."}}, "run_times": {"this_property": ["The learned potential PET-OMat, first guess at the structure, which DFT may not use (8 atoms): 8 s on 4 vCPUs (AMD EPYC).", "The learned potential PET-OMat, screening and relaxations of candidate slabs, 4 runs (at most 128 atoms): from 24 s (1 face) to 5.0 min (14 faces) on 16 vCPUs (AMD EPYC), summing to 7.7 min.", "r²SCAN single point, 27 runs: from 15 s (16 atoms, 105 k-points) to 5.1 min (80 atoms, 54 k-points, cell with vacuum) on 16 vCPUs (AMD EPYC), summing to 32 min.", "r²SCAN single point, 7 runs: from 17 s (8 atoms, 112 k-points) to 33 s (24 atoms, 9 k-points, cell with vacuum) on 4 vCPUs (AMD EPYC), summing to 2.8 min.", "r²SCAN relaxation in a fixed cell, 8 runs (cell with vacuum): from 23 s (24 atoms, 9 k-points, 6 steps) to 3.5 min (64 atoms, 15 k-points, 8 steps) on 16 vCPUs, summing to 16 min.", "r²SCAN single point with band energies, 4 runs (cell with vacuum): from 72 s (40 atoms, 25 k-points, bands at 20 k-points) to 3.4 min (80 atoms, 15 k-points, bands at 17 k-points) on 16 vCPUs (AMD EPYC), summing to 11 min.", "r²SCAN single point with band energies, 2 runs (8 atoms, bands at 1 k-point): 8 s (4×4×4 k-mesh) and 10 s (5×5×5 k-mesh) on 4 vCPUs (AMD EPYC).", "HSE06 single point with band energies (8 atoms, 5×5×5 k-mesh, bands at 4 k-points): 45 s on 16 vCPUs (AMD EPYC).", "HSE06 single point, 4 runs (cell with vacuum): from 7.8 min (24 atoms, 9 k-points) to 41 min (48 atoms, 6 k-points) on 16 vCPUs (AMD EPYC), summing to 1.8 h.", "Together these used 46 vCPU-hours.", "These runs were for 6 cuts of its faces together."]}}